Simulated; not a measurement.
{"formula": "Sr2ZnAs2", "space_group": "Cmc2_1", "property": "band gap under pressure", "method": {"name": "r²SCAN+rVV10, from cells of slightly less and more volume with the shape and atoms relaxed, at 0 K", "program": "dft", "known_error": "In our tests of r²SCAN on nine mostly stiff crystals without moments, the gap's dE/d ln V was on average 1.0 eV from the measured one and its dE/dP 7 meV per GPa, though a soft crystal's error per GPa can be many times that."}, "caution": "The crystal's structure or ground state is in some doubt; see the notes after the results.", "values": {"gap_slope_with_pressure_meV_per_GPa": 57.5, "gap_slope_with_log_volume_eV": -2.72, "least_direct_gap_slope_with_log_volume_eV": -2.72, "hydrostatic_bulk_modulus_GPa": 47.3}, "structure": {"cell": {"a": 4.323, "b": 16.443, "c": 7.539}, "sites": [["Sr", "4a", 0, 0.0326, 0], ["Sr", "4a", 0, 0.2065, 0.3288], ["Zn", "4a", 0, 0.4075, 0.1462], ["As", "4a", 0, 0.1659, 0.7259], ["As", "4a", 0, 0.4372, 0.7949]], "relaxed_in": "r²SCAN+rVV10", "starting_structure": "a calculated one from the Open Quantum Materials Database"}, "ground_state": {"method": "r²SCAN+rVV10", "program": "dft", "energy_above_hull_meV_per_atom": 5, "band_gap_eV": 0.86, "magnetic_order": "none"}, "notes_on_the_results": {"notes": ["With 2% less and more volume (steps of 0.02 in ln V), and the shape and atoms relaxed, the pressure changes by +0.98 and −0.91 GPa, which is a bulk modulus of 47.3 GPa. Each 1% of volume changes a by 0.21%, b by 0.32% and c by 0.46%.", "The r²SCAN+rVV10 gap changes by +54 meV when squeezed and by −55 meV when stretched, so dE/d ln V is −2.72 eV and dE/dP is 57.5 meV per GPa.", "The gap stays direct, so the least direct gap has nearly the same slope.", "The remaining notes are on the crystal's structure and ground state.", "The crystal lies 5 meV per atom above another structure of this formula, one built by analogy with a form of Ba₂ZnAs₂, in space group Ibam.", "At its size, the gap in r²SCAN+rVV10 is typically 20 to 40% too narrow, by our tests, and can be under half the real one."]}, "run_times": {"this_property": ["r²SCAN+rVV10 relaxation in a fixed cell, 8 runs (10 atoms, 160 k-points): from 10 s (1 step) to 26 s (4 steps) on 16 vCPUs (AMD EPYC), summing to 2.6 min.", "r²SCAN+rVV10 single point with band energies, 3 runs (10 atoms, bands at 26 k-points): from 27 s (80 k-points) to 28 s (120 k-points) on 4 vCPUs (AMD EPYC), summing to 82 s.", "Together these used 48 vCPU-minutes."]}}